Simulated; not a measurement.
{"formula": "ZrTiO4", "space_group": "P1", "property": "relaxed structure and formation energy", "method": {"name": "r²SCAN", "program": "dft", "known_error": "On oxides and halides in our tests, it missed measured formation enthalpies by 0.07 eV per atom and volumes by 1% on average. Its competing phases and elements may have used any of our builds. Put on one zero, their energies agreed within 0.13 meV per atom in nine of ten, but about one magnetic run in fifty ended in another state."}, "notes": ["The hull is built from a list of measured and predicted phases of these elements, in the same method. Most of those were relaxed by a learned potential and then loosely by DFT, which in a few left the potential's cell as it was.", "In our tests the cohesive energies of 22 transition metals missed by 0.4 eV per atom on average, and a compound carries its elements' errors in proportion.", "A label such as Zr1 counts that element's sites, in the structure's order.", "The formation energy is relative to ω-Zr (lower in r²SCAN than its usual form), ω-Ti (lower in r²SCAN than its usual form) and O₂ molecules.", "In a wide-gap oxide of Ti, V, Nb, Ta, Mo or W, the gap in r²SCAN is typically 0 to 15% below the measured edge of absorption, by our tests."], "caution": "Some of these results are doubtful; see the notes after them.", "structure": {"cell": {"a": 4.911, "b": 5.388, "c": 10.003, "alpha": 94.71, "beta": 92.35, "gamma": 91.24}, "sites": [["Zr", "1a", 0, 0, 0], ["Zr", "1a", 0.0196, 0.0174, 0.5008], ["Zr", "1a", 0.4355, 0.5022, 0.0041], ["Zr", "1a", 0.9476, 0.577, 0.7198], ["Ti", "1a", -0.0239, 0.5894, 0.2366], ["Ti", "1a", 0.4733, 0.4774, 0.4781], ["Ti", "1a", 0.4938, 0.1166, 0.7422], ["Ti", "1a", 0.521, 0.0763, 0.2339], ["O", "1a", 0.177, 0.6934, 0.8918], ["O", "1a", 0.2146, 0.665, 0.3951], ["O", "1a", 0.2295, 0.8801, 0.6532], ["O", "1a", 0.177, 0.332, 0.1395], ["O", "1a", 0.2722, 0.8297, 0.145], ["O", "1a", 0.2344, 0.1976, 0.8783], ["O", "1a", 0.237, 0.3633, 0.6153], ["O", "1a", 0.3112, 0.1639, 0.3842], ["O", "1a", 0.6568, 0.1757, 0.0735], ["O", "1a", 0.6657, 0.4201, 0.8334], ["O", "1a", 0.7238, 0.2316, 0.594], ["O", "1a", 0.7102, 0.4109, 0.3192], ["O", "1a", 0.7397, 0.9183, 0.8191], ["O", "1a", 0.7392, 0.7098, 0.5561], ["O", "1a", 0.7993, 0.9163, 0.3145], ["O", "1a", 0.7855, 0.6845, 0.081]], "relaxed_in": "r²SCAN", "before_relaxation": {"source": "a calculated one from the Materials Project", "space_group": "P1", "cell": {"a": 4.853, "b": 5.664, "c": 10.191, "alpha": 90.33, "beta": 91.73, "gamma": 90.09}, "sites": [["Zr", "1a", 0, 0, 0], ["Zr", "1a", 0.0057, 0.0053, 0.4969], ["Zr", "1a", 0.4932, 0.4932, 0.0061], ["Zr", "1a", 0.9936, 0.6057, 0.7412], ["Ti", "1a", 0.0011, 0.6142, 0.2537], ["Ti", "1a", 0.5016, 0.4842, 0.4929], ["Ti", "1a", 0.5029, 0.1287, 0.747], ["Ti", "1a", 0.5048, 0.1153, 0.2504], ["O", "1a", 0.2123, 0.7051, 0.9121], ["O", "1a", 0.234, 0.6835, 0.4126], ["O", "1a", 0.2364, 0.9216, 0.6676], ["O", "1a", 0.2463, 0.4085, 0.1679], ["O", "1a", 0.251, 0.912, 0.1691], ["O", "1a", 0.2707, 0.2051, 0.8976], ["O", "1a", 0.2871, 0.4125, 0.6469], ["O", "1a", 0.3089, 0.1948, 0.4071], ["O", "1a", 0.7027, 0.1908, 0.0945], ["O", "1a", 0.7265, 0.4001, 0.8423], ["O", "1a", 0.7305, 0.2103, 0.5953], ["O", "1a", 0.7456, 0.4214, 0.3378], ["O", "1a", 0.7474, 0.9139, 0.8294], ["O", "1a", 0.7621, 0.6978, 0.5716], ["O", "1a", 0.7768, 0.9194, 0.3254], ["O", "1a", 0.7981, 0.6934, 0.0933]]}}, "values": {"formation_energy_eV_per_atom": -3.513, "energy_above_hull_meV_per_atom": 21, "cohesive_energy_eV_per_atom": 7.14, "band_gap_eV": 3.19, "gap_is_direct": true, "least_direct_gap_eV": 3.19, "density_g_per_cm3": 5.12, "volume_Å3_per_atom": 10.98, "magnetic_order": "none", "dimensions_of_bonding": 3, "is_polar": true, "nearest_neighbours_Å": {"Ti–O": 1.82, "Zr–O": 2.01}, "neighbours": {"Zr1, Zr2 and Zr3": "7 O at 2.01 to 2.34 Å", "Zr4": "7 O at 2.04 to 2.38 Å [1 more O at 3.03 Å]", "Ti1 and Ti2": "6 O at 1.85 to 2.20 Å [TiO₆ octahedron, uneven bonds, angles 74 to 111°]", "Ti3 and Ti4": "6 O (5 at 1.82 to 2.11 and 1 at 2.28 to 2.41 Å) [TiO₆ octahedron, uneven bonds, angles 71 to 108°; more O from 2.87 Å]", "O1": "3 Zr (1 at 2.02, 1 at 2.06 and 1 at 2.12 Å)", "O2": "2 Ti at 1.85 and 1.94 Å (132° apart) and 1 Zr at 2.34 Å", "O3": "1 Ti at 1.94 Å and 2 Zr at 2.01 and 2.28 Å", "O4, O5 and O7": "2 Ti (1 at 1.92 to 1.96 and 1 at 2.20 to 2.41 Å) and 2 Zr at 2.11 to 2.34 Å", "O6, O9, O10, O13, O14 and O16": "1 Ti at 1.82 to 1.96 Å and 2 Zr at 2.04 to 2.30 Å", "O8": "2 Ti at 1.89 and 2.00 Å and 1 Zr at 2.07 Å", "O11": "2 Ti at 2.03 and 2.20 Å and 2 Zr at 2.08 and 2.38 Å", "O12": "3 Ti (1 at 1.86, 1 at 2.02 and 1 at 2.11 Å)", "O15": "2 Ti at 1.83 and 2.09 Å and 1 Zr at 2.14 Å"}, "shortest_distances_of_other_pairs_Å": {"Ti–Ti": 3.15, "Zr–Ti": 3.23, "Zr–Zr": 3.38}, "lowest_mixture_of_other_formulas": [{"formula": "TiO2", "space_group": "I4_1/amd", "share_of_atoms": 0.5, "formation_energy_eV_per_atom": -3.326, "structure_is_from": "the Materials Project"}, {"formula": "ZrO2", "space_group": "P2_1/c", "share_of_atoms": 0.5, "formation_energy_eV_per_atom": -3.742, "structure_is_from": "the Materials Project"}], "energy_above_that_mixture_meV_per_atom": 21}, "measured": ["Measured on ZrTiO4 (alloy, Pbcn): band gap 3.65 eV (diffuse reflectance at room temperature).", "Measured on ZrTiO4 (orthorhombic, Pbcn): density 5.15 g/cm³ (theoretical density from unit cell).", "Measured on ZrTiO4 (alloy, Pbcn): formation enthalpy -2024 kJ/mol (298 K, oxide-melt solution calorimetry).", "Measured on ZrTiO4 (alloy, Pbcn): formation enthalpy -2024 kJ/mol (298.15 K, oxide-melt solution calorimetry).", "Measured on ZrTiO4 (alloy, Pbcn): formation enthalpy -2024 kJ/mol, or -3.497 eV/atom (298 K, oxide-melt solution calorimetry)."], "notes_on_the_results": {"notes": ["DFT reaches this structure both by itself and after a learned potential has taken the relaxation's first steps. No distortion of lower symmetry was looked for, except any that an order of spins or orbitals brings, so the crystal may be unstable against one.", "The crystal's relaxation moved far from the starting structure.", "Through their 7 O, Zr1 and Zr4 each share edges with 3 Zr and 2 Ti, and corners with 2 Zr and 4 Ti. Through its 7 O, Zr2 shares edges with 2 Zr and 3 Ti, and corners with 6 Ti. Through its 7 O, Zr3 shares edges with 2 Zr and 3 Ti, and corners with 4 Zr and 2 Ti. Through its 6 O, each Ti shares edges with 2 to 3 Zr and 0 to 2 Ti, and corners with 2 to 6 Zr and 0 to 6 Ti (Ti–O–Ti 124 to 136°).", "Another structure of this formula, one from Alexandria in space group P2/c, lies 17 meV per atom below the crystal. That structure has a formation energy of −3.529 eV per atom and 10.6 Å³ per atom, and is listed with 12 atoms in its primitive cell. On its own mesh of k-points, that structure's gap is 3.5 eV in r²SCAN.", "The TiO₂ in the mixture lies 14 meV per atom below its usual form, which is in space group P4_2/mnm (COD 9001681).", "No moments survive from a start with parallel spins.", "The band gap is direct, at the zone-boundary point k = (0, 0, 0.5). The conduction bands are as low at a point near k = (0.03, −0.1, 0.29), to within 0.01 eV. Here k is in the reciprocal axes of the conventional cell."]}, "run_times": {"relaxation_and_ground_state": ["The learned potential PET-MAD, first guess at the structure, which DFT may not use (24 atoms): 24 s on 4 vCPUs (AMD EPYC).", "r²SCAN single point, 3 runs (24 atoms): from 14 s (40 k-points, spin-polarised) to 25 s (150 k-points) on 16 vCPUs (AMD EPYC), summing to 55 s.", "r²SCAN relaxation, 3 runs (24 atoms): from 9 s (24 k-points, 2 steps) to 18 s (24 k-points, 8 steps) on 16 vCPUs (AMD EPYC), summing to 41 s.", "r²SCAN single point with band energies, 2 runs (24 atoms, 40 k-points): 14 s (bands at 31 k-points) and 29 s (bands at 143 k-points) on 16 vCPUs (AMD EPYC).", "Together these used 39 vCPU-minutes."]}}